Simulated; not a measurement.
{"formula": "Ba2ZrS4", "space_group": "Pnma", "property": "band gap", "method": {"name": "HSE06, without phonons or spin–orbit coupling, but for the values that name the coupling", "program": "dft", "known_error": "In our tests on 150 semiconductors to which it gave 1 to 4 eV, HSE06 missed the measured gap by 0.3 eV on average, and was up to about 1 eV too narrow in ionic ones."}, "caution": "The crystal's structure or ground state is in some doubt; see the notes after the results.", "structure": {"cell": {"a": 9.174, "b": 7.053, "c": 12.774}, "sites": [["Ba", "4c", 0.0214, 0.25, 0.1805], ["Ba", "4c", 0.3772, 0.25, 0.9335], ["Zr", "4c", 0.2829, 0.25, 0.5727], ["S", "4c", 0.0428, 0.25, 0.9177], ["S", "4c", 0.1877, 0.25, 0.3988], ["S", "8d", 0.169, 0.5142, 0.6524]], "relaxed_in": "r²SCAN+rVV10", "starting_structure": "a guess, made by putting other elements into another crystal's structure, and relaxing or resizing it with learned potentials"}, "values": {"band_gap_eV": 3.23, "gap_type": "direct", "valence_top_at": "Γ", "conduction_bottom_at": "Γ", "least_direct_gap_eV": 3.23, "band_gap_with_spin_orbit_eV": 3.23}, "ground_state": {"method": "r²SCAN+rVV10", "program": "dft", "energy_above_hull_meV_per_atom": 103, "band_gap_eV": 2.71, "magnetic_order": "none"}, "notes_on_the_results": {"notes": ["Spin–orbit coupling doesn't change the gap in r²SCAN on this structure, and so is taken not to change HSE06's.", "The remaining notes are on the crystal's structure and ground state.", "The crystal lies 103 meV per atom above another structure of this formula, one from the Materials Project in space group I4/mmm."]}, "run_times": {"this_property": ["HSE06 single point with band energies (28 atoms, 12 k-points, bands at 6 k-points): 35 s on 32 vCPUs (Intel Xeon).", "r²SCAN single point (28 atoms, 12 k-points): 25 s on 4 vCPUs (Intel Xeon).", "r²SCAN single point (28 atoms, 48 k-points): 6 s on 16 vCPUs (AMD EPYC).", "r²SCAN single point with band energies (28 atoms, 12 k-points, bands at 44 k-points): 14 s on 16 vCPUs (AMD EPYC).", "r²SCAN single point with band energies (28 atoms, 12 k-points, bands at 4 k-points): 27 s on 4 vCPUs (Intel Xeon).", "r²SCAN+SOC single point with band energies (28 atoms, 12 k-points, with a search for the band edges over many further k-points): 47 s on 16 vCPUs (Intel Xeon).", "Together these used 40 vCPU-minutes.", "Of these, the runs added for a study of the band edges with spin–orbit coupling (methods run: r²SCAN, r²SCAN+SOC) used 21 vCPU-minutes.", "A calculation may also rest on runs that weren't added for it."]}}